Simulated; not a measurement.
{"series": "Permittivity and gap: rock-salt MgO with 1 Ti for Mg in 16 formula units, made neutral, in the lowest arrangement found, stress-free", "what_changes": "what makes it neutral", "about": "These values are gathered from the members' own records, and the series may have further members that aren't given here. A pair of members is compared in the methods that have both. The methods disagree on it if two put it in opposite orders, each by more than any stated margin, and it's otherwise too close to tell if one is within that margin. Signs are counted likewise. A percentage is null where the mean size is within the margin. Agreement between methods doesn't show that they're right.", "quantities": [{"quantity": "1000 over the mean static permittivity", "methods_and_checks": ["DFT in VASP at 0 K, in small ordered cells, from structures that the learned potential PET-MAD proposed. Each functional has its own relaxations. Of the checks against measurements that bear on such cells, r²SCAN+rVV10 passed 2 and missed 1, as the members' records say. It missed the check of changes with doping and alloying. A doped cell is one arrangement in one shape of cell, either of which can decide the sign of a change. Measured films of about Mg₁₃Be₃O₁₆ have a permittivity of 18 (Lee and others), nearly twice MgO's, which this method misses: r²SCAN+rVV10 gives about 9.6, against MgO's 9.5."], "members": [{"member": "1 Mg vacancy", "r²SCAN+rVV10": 82.5, "PBEsol": 75.8, "LDA": 82.5}, {"member": "2 Li for Mg", "r²SCAN+rVV10": 78.9, "PBEsol": 73.2, "LDA": 78.8}], "agreement": {"margin": 0.7, "all methods": {"on_each_member's_sign": {"agree": 2, "disagree": 0}, "on_each_pair's_order": {"agree": 1, "disagree": 0}}, "PBEsol against r²SCAN+rVV10": {"on_each_member's_sign": {"agree": 2, "disagree": 0}, "on_each_pair's_order": {"agree": 1, "disagree": 0}, "mean_difference": -6.2, "mean_absolute_difference_as_percent_of_the_mean_size": 7.7, "mean_absolute_difference_in_changes_between_members_as_percent_of_their_mean_size": 27.8}, "LDA against r²SCAN+rVV10": {"on_each_member's_sign": {"agree": 2, "disagree": 0}, "on_each_pair's_order": {"agree": 1, "disagree": 0}, "mean_difference": -0.05, "mean_absolute_difference_as_percent_of_the_mean_size": 0.1, "mean_absolute_difference_in_changes_between_members_as_percent_of_their_mean_size": 2.8}}}, {"quantity": "the permittivity between fields of ±1 MV/cm along the most polarisable axis", "methods_and_checks": ["DFT in VASP at 0 K, in small ordered cells, from structures that the learned potential PET-MAD proposed. Each functional has its own relaxations. For such cells it has no check against measurements. A doped cell is one arrangement in one shape of cell, either of which can decide the sign of a change."], "members": [{"member": "1 Mg vacancy", "r²SCAN+rVV10": 12.9, "PBEsol": 14.2, "LDA": 12.9}, {"member": "2 Li for Mg", "r²SCAN+rVV10": 12.7, "PBEsol": 13.7, "LDA": 12.8}], "agreement": {"margin": 0.4, "all methods": {"on_each_member's_sign": {"agree": 2, "disagree": 0}, "on_each_pair's_order": {"agree": 0, "disagree": 0, "too_close_to_tell": 1}}, "PBEsol against r²SCAN+rVV10": {"on_each_member's_sign": {"agree": 2, "disagree": 0}, "on_each_pair's_order": {"agree": 0, "disagree": 0, "too_close_to_tell": 1}, "mean_difference": 1.15, "mean_absolute_difference_as_percent_of_the_mean_size": 9.0, "mean_absolute_difference_in_changes_between_members_as_percent_of_their_mean_size": null}, "LDA against r²SCAN+rVV10": {"on_each_member's_sign": {"agree": 2, "disagree": 0}, "on_each_pair's_order": {"agree": 0, "disagree": 0, "too_close_to_tell": 1}, "mean_difference": 0.05, "mean_absolute_difference_as_percent_of_the_mean_size": 0.4, "mean_absolute_difference_in_changes_between_members_as_percent_of_their_mean_size": null}}}, {"quantity": "the gap, in eV", "methods_and_checks": ["DFT in VASP at 0 K, in small ordered cells, from structures that the learned potential PET-MAD proposed. Each functional has its own relaxations, but for the hybrids and any G₀W₀, which are on the r²SCAN+rVV10 structures. Of the checks against measurements that bear on such cells, HSE06 passed 1 and missed none, as the members' records say. A doped cell is one arrangement in one shape of cell, either of which can decide the sign of a change."], "members": [{"member": "1 Mg vacancy", "r²SCAN+rVV10": 3.65, "PBEsol": 3.28, "LDA": 3.28, "HSE06": 5.01, "dielectric-dependent hybrid": 6.21}, {"member": "2 Li for Mg", "r²SCAN+rVV10": 3.52, "PBEsol": 3.14, "LDA": 3.13, "HSE06": 4.88, "dielectric-dependent hybrid": 6.05}], "agreement": {"margin": 0.02, "all methods": {"on_each_member's_sign": {"agree": 2, "disagree": 0}, "on_each_pair's_order": {"agree": 1, "disagree": 0}}, "PBEsol against r²SCAN+rVV10": {"on_each_member's_sign": {"agree": 2, "disagree": 0}, "on_each_pair's_order": {"agree": 1, "disagree": 0}, "mean_difference": -0.375, "mean_absolute_difference_as_percent_of_the_mean_size": 10.5, "mean_absolute_difference_in_changes_between_members_as_percent_of_their_mean_size": 7.7}, "LDA against r²SCAN+rVV10": {"on_each_member's_sign": {"agree": 2, "disagree": 0}, "on_each_pair's_order": {"agree": 1, "disagree": 0}, "mean_difference": -0.38, "mean_absolute_difference_as_percent_of_the_mean_size": 10.6, "mean_absolute_difference_in_changes_between_members_as_percent_of_their_mean_size": 15.4}, "HSE06 against r²SCAN+rVV10": {"on_each_member's_sign": {"agree": 2, "disagree": 0}, "on_each_pair's_order": {"agree": 1, "disagree": 0}, "mean_difference": 1.36, "mean_absolute_difference_as_percent_of_the_mean_size": 37.9, "mean_absolute_difference_in_changes_between_members_as_percent_of_their_mean_size": 0.0}, "dielectric-dependent hybrid against r²SCAN+rVV10": {"on_each_member's_sign": {"agree": 2, "disagree": 0}, "on_each_pair's_order": {"agree": 1, "disagree": 0}, "mean_difference": 2.54, "mean_absolute_difference_as_percent_of_the_mean_size": 71.0, "mean_absolute_difference_in_changes_between_members_as_percent_of_their_mean_size": 23.1}}}]}